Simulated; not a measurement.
{"formula": "KInSiS4", "space_group": "Cmcm", "property": "refractive index and optical absorption", "method": {"name": "r²SCAN+rVV10 by independent particles, moved to HSE06's gap, without excitons, local fields, phonons or spin–orbit coupling", "program": "dft", "known_error": "In our tests on 54 crystals with direct gaps over 1.2 eV, it missed the refractive index measured below the gap by 3% on average, while Abbe numbers were about a quarter too high, and absorption near the edge was often only half the measured."}, "notes": ["The onsets share the error of HSE06's gap. In our tests on 150 semiconductors to which it gave 1 to 4 eV, HSE06 missed the measured gap by 0.3 eV on average, and was up to about 1 eV too narrow in ionic ones.", "The remaining notes are on the crystal's structure and ground state.", "The gap in r²SCAN+rVV10 is typically 20 to 30% too narrow, by our tests."], "structure": {"cell": {"a": 8.342, "b": 12.173, "c": 7.359}, "sites": [["K", "4a", 0, 0, 0], ["In", "4c", 0, 0.3738, 0.25], ["Si", "4c", 0, 0.6344, 0.25], ["S", "8f", 0, 0.2563, 0.5234], ["S", "8g", 0.2005, 0.5258, 0.25]], "relaxed_in": "r²SCAN+rVV10", "starting_structure": "a calculated one from the Alexandria database"}, "values": {"refractive_index_at_long_wavelengths": 2.05, "electronic_permittivity": 4.21, "refractive_index_at_589_nm": 2.13, "refractive_index_at_589_nm_by_polarisation": {"along a": 2.01, "along b": 2.17, "along c": 2.2}, "birefringence_at_long_wavelengths": 0.152, "birefringence_at_589_nm": 0.188, "abbe_number": 20, "onset_of_direct_absorption_at_1_per_μm_eV": 3.4, "onset_above_band_gap_eV": 0.66, "onset_of_direct_absorption_at_10_per_μm_eV": 4.53, "direct_absorption_at_589_nm_per_μm": 0, "efficiency_of_an_ideal_solar_cell_0.5_μm_thick_by_direct_absorption_percent": 1.7}, "ground_state": {"method": "r²SCAN+rVV10", "program": "dft", "energy_above_hull_meV_per_atom": 64, "magnetic_order": "none"}, "notes_on_the_results": {"notes": ["Every transition is moved up by 0.72 eV, which makes the least direct gap 2.82 eV, as in HSE06. The band gap in HSE06 is 2.74 eV, and without phonons nothing is absorbed between the two.", "The transition across r²SCAN+rVV10's least direct gap, at Γ, is forbidden or nearly so: its Kane energy 2|p|²/m is under 0.01 eV. The first transition at that point whose mean Kane energy is 1 eV or more lies 1.38 eV higher.", "Direct absorption that is under 1 per μm, but can still matter in a thick piece, begins at the least direct gap of 2.82 eV.", "Some polarisation reaches 1 per μm at 3.20 eV, and at 4.14 eV all of them do, a spread of 0.94 eV. By axis, it is first reached at 3.66 eV along a, 4.14 eV along b and 3.20 eV along c.", "Up to 10 eV, the mean ε₂, smoothed by 0.1 eV, has peaks of 3.6 at 5.0 eV and 7.2 at 7.8 eV.", "Sunlight (AM1.5G) offers 3.6 mA/cm² above the band gap of 2.74 eV, of which a film 500 nm thick on a mirror, with no reflection at its front, absorbs 0.8 by direct transitions. With only the radiative loss of a perfect absorber with that gap, a film's efficiency would be 1.7%."]}, "run_times": {"this_property": ["HSE06 single point with band energies (14 atoms, 3×3×3 k-mesh, bands at 2 k-points): 16 s on 16 vCPUs (Intel Xeon).", "r²SCAN+rVV10 single point with independent-particle optics (14 atoms, 48 k-points, 12-point k-mesh for the optics, 118 bands, k·p interpolation between the k-points): 2.2 min on 4 vCPUs (Intel Xeon).", "r²SCAN+rVV10 single point with independent-particle optics (14 atoms, 48 k-points, 1 k-point for the optics, 26 empty bands): 52 s on 4 vCPUs (Intel Xeon).", "Together these used 17 vCPU-minutes."]}}